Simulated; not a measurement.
{"formula": "AuOF", "space_group": "R-3", "property": "relaxed structure and formation energy", "method": {"name": "r²SCAN", "program": "our DFT code", "known_error": "On oxides and halides in our tests, it missed measured formation enthalpies by 0.07 eV per atom and volumes by 1% on average. Its competing phases and elements may have used any of our builds. Put on one zero, their energies agreed within 0.13 meV per atom in nine of ten, but about one magnetic run in fifty ended in another state."}, "notes": ["A learned potential took the relaxation's first steps, and DFT finished it. No distortion of lower symmetry was looked for, except any that an order of spins or orbitals brings, so the crystal may be unstable against one.", "The values with spin–orbit coupling rest on a further run, with no atom moved. All the others leave it out. In our tests on six compounds, our DFT code and VASP differed by 0.01 eV per atom on average in the coupling's effect on the formation energy.", "The hull is built from a list of measured and predicted phases of these elements, in the same method. Most of those were relaxed by a learned potential and then loosely by DFT, which in a few left the potential's cell as it was.", "In our tests the cohesive energies of 22 transition metals missed by 0.4 eV per atom on average, and a compound carries its elements' errors in proportion.", "The formation energy is relative to fcc Au, O₂ molecules and F₂ molecules.", "In our tests on compounds of Rh, Ir, Pd, Pt or Au with oxygen or a halogen, the gap in r²SCAN was typically 30 to 50% narrower than HSE06's, which may itself be too wide."], "structure": {"cell": {"a": 13.35, "c": 6.239}, "sites": [["Au", "18f", 0.0537, 0.4658, 0.1795], ["O", "18f", 0.0054, 0.5837, 0.1201], ["F", "18f", 0.0725, 0.2136, 0.7899]], "relaxed_in": "r²SCAN", "before_relaxation": {"source": "a guess, made by putting other elements into another crystal's structure, and relaxing or resizing it with learned potentials", "space_group": "R-3", "cell": {"a": 13.432, "c": 6.152}, "sites": [["Au", "18f", 0.0544, 0.4647, 0.1795], ["O", "18f", 0.0056, 0.5821, 0.1249], ["F", "18f", 0.068, 0.2143, 0.7961]]}}, "values": {"formation_energy_eV_per_atom": -0.646, "energy_above_hull_meV_per_atom": 0, "cohesive_energy_eV_per_atom": 3.03, "band_gap_eV": 1.9, "gap_is_direct": false, "least_direct_gap_eV": 1.99, "density_g_per_cm3": 7.2, "volume_Å3_per_atom": 17.83, "magnetic_order": "none", "formation_energy_with_spin_orbit_eV_per_atom": -0.676, "band_gap_with_spin_orbit_eV": 1.87, "least_direct_gap_with_spin_orbit_eV": 1.94, "dimensions_of_bonding": 3, "is_polar": false, "nearest_neighbours_Å": {"Au–F": 1.92, "Au–O": 1.98}, "neighbours": {"Au": "1 F at 1.92 Å and 3 O (1 at 1.98 and 2 at 2.01 Å) [AuFO₃ square, angles 82 to 96°]", "O": "3 Au (1 at 1.98 and 2 at 2.01 Å)", "F": "1 Au at 1.92 Å"}, "shortest_distances_of_other_pairs_Å": {"Au–Au": 3.04}, "lowest_mixture_of_other_formulas": [{"formula": "Au2O3", "space_group": "Fdd2", "share_of_atoms": 0.521, "formation_energy_eV_per_atom": -0.144, "structure_is_from": "the Materials Project"}, {"formula": "Au3F8", "space_group": "P2_1/c", "share_of_atoms": 0.458, "formation_energy_eV_per_atom": -1.132, "structure_is_from": "the Materials Project"}, {"formula": "O2", "space_group": "C2/m", "share_of_atoms": 0.021, "formation_energy_eV_per_atom": -0.028, "structure_is_from": "the Materials Project"}], "energy_above_that_mixture_meV_per_atom": -52}, "notes_on_the_results": {"notes": ["Through its 3 O and 1 F, Au shares an edge with 1 Au, and corners with 4 Au (Au–O–Au 113 to 116°).", "Another structure of this formula, one from our own calculations in space group P-1, lies 5 meV per atom above the crystal, which counts as a tie, and its volume is about 20% smaller.", "The relaxed crystal is itself among the listed phases, one built by analogy with a form of AuOCl.", "No moments survive from a start with parallel spins.", "The band gap is indirect, from a point near k = (0.04, 0, 0.29) to a point near k = (0.06, 0.94, 0.04). The least direct gap lies at a point near k = (0.04, 0.94, 0.03). Here k is in the reciprocal axes of the conventional cell."]}, "run_times": {"relaxation_and_ground_state": ["The learned potential PET-MAD, first guess at the structure, which DFT may not use (18 atoms): 11 s on 4 vCPUs (AMD EPYC).", "Our DFT code, r²SCAN single point, 3 runs (18 atoms): from 8 s (28 k-points) to 24 s (135 k-points) on 4 vCPUs (AMD EPYC), summing to 49 s.", "Our DFT code, r²SCAN relaxation (18 atoms, 32 k-points, 6 steps): 9 s on 16 vCPUs (AMD EPYC).", "Our DFT code, r²SCAN single point with band energies, 3 runs (18 atoms, 32 k-points): from 12 s (bands at 58 k-points) to 26 s (bands at 57 k-points) on 16 vCPUs, summing to 50 s.", "Our DFT code, r²SCAN+SOC single point with band energies (18 atoms, 28 k-points, bands at 11 k-points): 16 s on 16 vCPUs (AMD EPYC).", "Together these used 24 vCPU-minutes."]}}